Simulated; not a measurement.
{"formula": "CuInTe2", "space_group": "I-42d", "property": "point defect", "of": {"defect": "In vacancy"}, "method": {"name": "r²SCAN+rVV10 supercell at one k-point, searched from several starting structures in PBEsol, corrected for its size, and set against HSE06's band edges", "program": "VASP 6.6.1, with our DFT code for the band edges and the permittivity, and pydefect 0.10.1 for the correction", "known_error": "This sort of defect wasn't checked systematically, but donors' levels deeper than 0.1 eV were 0.4 eV from measured ones on average, and anion vacancies' 0.6 eV; formation energies were 0.5 eV off for Schottky and Frenkel pairs, nearly all in halides, and a like calculation of neutral oxygen vacancies was 0.8 eV off."}, "notes": ["At a charge of −1 or above, the vacancy's holes can bond the anions around it in many ways. So further starting structures brought those anions together, or moved one towards the empty site. The most promising new structures, if any, were also relaxed in r²SCAN+rVV10, and count where it finds them clearly lower. A still lower one isn't ruled out.", "The remaining notes are on the crystal's structure and ground state.", "The ground state's two gaps alone don't show whether spin–orbit coupling has inverted the bands.", "r²SCAN+rVV10 puts Cu's and Ag's filled d levels too high, so such a compound's gap is typically 0.6 to 1.1 eV too narrow, and can close.", "With spin–orbit coupling a gap in r²SCAN+rVV10 is usually too narrow, unless the bands are inverted, so it needn't be nearer the real one than the gap without."], "caution": "Some of these results are doubtful; see the notes after them.", "values": {"host_band_gap_eV": 1.02, "stable_charges": [-1, -2, -3], "further_charges_may_be_stable": true, "transition_levels": [{"charges": "-1/-2", "above_valence_band_eV": null, "below_conduction_band_eV": null}, {"charges": "-2/-3", "above_valence_band_eV": null, "below_conduction_band_eV": null}], "formation_energy_with_fermi_level_at_valence_band_top_eV": {"-1": null, "-2": null, "-3": 2.9}, "formation_energy_with_fermi_level_in_mid_gap_eV": null, "growth_for_these_energies": {"favours_the_defect": "most", "chemical_potentials_from_elements_at_0_K_eV": {"In": -1.21}, "in_equilibrium_with": ["elemental Te", "solid Cu₂InTe₃ from Alexandria"]}, "opposite_growth": {"chemical_potentials_from_elements_at_0_K_eV": {"In": -0.42}, "in_equilibrium_with": ["elemental Cu", "solid InTe (structure by analogy)"], "adds_to_formation_energy_eV": 0.78}, "unpaired_electrons": {"-2": 1, "-3": 0}}, "structure": {"cell": {"a": 6.197, "c": 12.416}, "sites": [["Cu", "4a", 0, 0, 0], ["In", "4b", 0, 0, 0.5], ["Te", "8d", 0.2157, 0.25, 0.125]], "relaxed_in": "r²SCAN+rVV10", "starting_structure": "a measured one from the Crystallography Open Database"}, "ground_state": {"method": "r²SCAN+rVV10", "program": "our DFT code", "energy_above_hull_meV_per_atom": 0, "magnetic_order": "none"}, "notes_on_the_results": {"notes": ["Charges from +1 to −3 were calculated, in a supercell of 48 atoms whose images lie 11.6 Å apart. There, at one mean-value k-point, away from Γ, VASP relaxed 25 defect structures with PBEsol, and then, with r²SCAN+rVV10, the best at each charge that the defect held. A relaxation stops, often at its first step in the second functional, once it is predicted to gain under 4 meV more in the first or 8 meV in the second, and that gain is counted. One that runs out of steps may have up to 50 meV left. The size correction (after Kumagai and Oba) uses a static permittivity of 12.0 to 12.4 by axis, from our DFT code's perturbation theory with r²SCAN. That functional gives this crystal a direct gap of only 0.48 eV, so the permittivity is a rough one, from a coarse k-mesh that avoids the points of high symmetry.", "Aligned by the mean electrostatic potential, HSE06's valence-band top lies 0.39 eV below r²SCAN+rVV10's, and its conduction-band bottom 0.16 eV above r²SCAN+rVV10's, whose gap is 0.47 eV with the supercell's settings. These values leave out spin–orbit coupling, which narrows the ground state's gap by 0.18 eV. Unless it is said below, a deep level stays put while those edges move, so its depth changes by that edge's shift.", "The level (−1/−2) isn't given: a further hole may well be held like the one before it, but this method can't show how deeply. It isn't known whether the defect can turn positive. It isn't clear whether one of its orbitals shifts with a band edge from r²SCAN to HSE06, which leaves its formation energy and its level (−2/−3) unsettled.", "At a charge of −3, its 4 nearest Te (at first 2.81 Å away) move about 0.3 Å inwards. At a charge of −2, with one unpaired electron and 49% of the atoms' spin on two Te and three Cu, its 4 nearest Te (at first 2.81 Å away) move about 0.3 Å inwards.", "At a charge of +1 it or the atoms near it can rearrange, but the best such structure that was found misses being stable by 0.34 eV where it comes nearest: one Te atom nearby moves 2.1 Å towards the site, and then has 3 Te at 2.95 to 3.38 Å and 1 In at 3.07 Å.", "These further numbers aren't settled. By r²SCAN+rVV10's own states, at +1, 0, −1, −2 and −3, (−1/−2) lies 0.25 eV inside the valence band, and (0/−1) lies 0.11 eV inside the valence band. A carrier in a wide orbital is counted from its band edge there, and moves with it from r²SCAN to HSE06. The energy of so spread a hole depends on the cell. At its one k-point, the perfect crystal's highest filled level lies 0.35 eV below the valence-band top.", "With the Fermi level at the conduction-band bottom, Cu on In's site and a distant vacancy of Cu together cost 1.1 eV less, so there this vacancy may turn into such a pair. Whether a charge more positive than −1 is stable isn't known, since that turns on an energy that this method can't give.", "These numbers aren't settled, and are only for information. With the Fermi level at the valence-band top, the formation energy came out at 2.13 eV at a charge of +1, 1.79 eV or less at 0, 1.83 eV or less at −1 and 1.99 eV at −2. A bound isn't a run's energy, but that of the next charge with a weakly bound carrier added. Counted from the valence-band top, the runs put the level (−2/−3) at 0.91 eV. In mid-gap the formation energy came out at 0.97 eV.", "With the Fermi level less than 0.06 eV below the conduction-band bottom its energy is below zero, so it would form until it had pushed the Fermi level back.", "The size correction reaches 1.9 eV, so the energy at a charge of −3 is less sure. Only the nearest neighbours are listed, so longer bonds may be left out."]}, "run_times": {"this_property": ["Our DFT code, r²SCAN single point, 2 runs (8 atoms): 7 s (36 k-points) and 10 s (144 k-points) on 4 vCPUs (AMD EPYC).", "Our DFT code, r²SCAN single point with band energies, 3 runs (8 atoms): from 9 s (75 k-points, bands at 4 k-points) to 18 s (5×5×5 k-mesh, bands at 61 k-points) on 4 vCPUs (AMD EPYC), summing to 38 s.", "Our DFT code, HSE06 single point with band energies (8 atoms, 75 k-points, bands at 1 k-point): 62 s on 16 vCPUs (AMD EPYC).", "Our DFT code, r²SCAN DFPT permittivity and Born charges with their ground state (8 atoms, 32 k-points): 6.4 min on 4 vCPUs (AMD EPYC).", "Our DFT code, r²SCAN DFPT Γ-point phonons with their ground state (8 atoms, 32 k-points): 18 min on 4 vCPUs (AMD EPYC).", "pydefect, finite-size charge corrections, 28 runs: 2 to 3 s each on 4 vCPUs, summing to 58 s.", "Its runs, timed or not, include those on the perfect crystal, and any on an element, but not those behind its hull of competing phases."]}}